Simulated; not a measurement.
{"title": "The residual resistivity of Ir (fcc) with Nb on sites of Ir, 2.9 for each 100 of all its sites", "composition, at.%": {"Ir": 97.1, "Nb": 2.9}, "the perfect crystal": "Ir (fcc), Fm-3m (225)", "series": ["The residual resistivity of Ir (fcc) with Nb on sites of Ir", "The residual resistivity of Ir (fcc) with defects, about 3 for each 100 of all the crystal's sites", "The residual resistivity of metals with Nb on sites of the host, about 3 for each 100 of all the crystal's sites"], "method": "The Kubo–Greenwood formula, summed by our own script on the levels and velocities of plane-wave PAW DFT in VASP 6.6.1, in r²SCAN, PBEsol and LDA, all on structures that PBEsol relaxed at 400 eV on 2×2×2 k-points. Each method has one self-consistent run on each cell, on 8 other inequivalent k-points, at 400 eV, with a Gaussian smearing of 0.1 eV and the PBE PAW datasets Nb_pv and Ir. The runs have no spin, and no moments were tried. A periodic cell conducts perfectly by itself, so each one's conductivity, as a mean over directions, was summed with an added scattering rate η of 0.1 to 0.5 eV (a Lorentzian's half width), and fitted to 1/(ρ + aη) + cη. The result is the cells' mean ρ, and the extrapolation is our own. The atoms are at rest, so it leaves out phonons, as well as grain boundaries, surfaces, spin–orbit coupling and localisation beyond the cell.", "structures found by": "Three supercells of different shapes each had 208 Ir sites. In each, 6 random Ir atoms were replaced by Nb. Each cell was shaken and relaxed on the learned potential PET-MAD, and PBEsol then relaxed its atoms and its cell. The disorder is frozen in, and wasn't annealed. We didn't calculate whether the crystal would hold so much, or would hold it in this form, so a real film may instead have other defects, clusters or a second phase.", "our tests": "We compared about 680 of our results with about 3 defects for each 100 sites, in PBEsol, with the dilute limit by another method and program, which they needn't match exactly. In hosts with ample carriers, about 530 defects with no spin gave a median of 0.99 times that limit, with four fifths between 0.78 and 1.22 times, and all between 0.3 and 2.5. Another 70 weak scatterers, whose limit is under 5 µΩ·cm, gave 0.8 to 2.3 times, and 34 that were run with spin 0.2 to 1.9. In semimetals and other hosts with few carriers, 46 gave 0.1 to 3.3 times. That leaves out the cases that we call unresolved and ten whose guests lay in another place, and no larger amount was compared. The functionals share these errors, so their spread is no bound on them.", "lab check": "This method narrowly passed its lab check on crystals. r²SCAN (or PBEsol, for three with moments) was off by a factor of 1.32 on average, where our limit for passing is 1.35, against the measured residual resistivities of 21 crystals with 2 to 26% of vacancies or solutes. It gave 0.6 to 1.3 times the measured value, but 3.5 times for one nitride whose perfect crystal is unstable. It put in the right order all ten pairs that differ only in amount, and whose measured values differ by over 20%. None had interstitials or exchanged atoms, and none was of NiAl, TiN, Ru, Mo, Rh or Ir.", "doubts": ["Spin–orbit coupling, which these values lack, raised the resistivity of a lone defect of their sort by 23% in our other runs."], "results": {"r²SCAN": {"the residual resistivity, in µΩ·cm": 7.8, "the same from each cell alone, µΩ·cm": [7.4, 8.3, 7.6], "the same from η of 0.2 to 0.6 eV, µΩ·cm": 8.4, "the same for the perfect crystal, which should give zero, µΩ·cm": 0.1, "states at the Fermi level, per eV and atom": 0.83, "the perfect crystal's states there": 0.81}, "PBEsol": {"the residual resistivity, in µΩ·cm": 7.2, "the same from each cell alone, µΩ·cm": [6.7, 7.8, 7.0], "the same from η of 0.2 to 0.6 eV, µΩ·cm": 7.8, "the same for the perfect crystal, which should give zero, µΩ·cm": 0.1, "states at the Fermi level, per eV and atom": 0.88, "the perfect crystal's states there": 0.84}, "LDA": {"the residual resistivity, in µΩ·cm": 7.3, "the same from each cell alone, µΩ·cm": [6.9, 7.8, 7.1], "the same from η of 0.2 to 0.6 eV, µΩ·cm": 7.9, "the same for the perfect crystal, which should give zero, µΩ·cm": 0.1, "states at the Fermi level, per eV and atom": 0.87, "the perfect crystal's states there": 0.84}}, "the methods' range, as % of their mean": 8, "the resistivity over the number of defects for each 100 of all the sites, µΩ·cm": {"r²SCAN": 2.7, "PBEsol": 2.5, "LDA": 2.5}, "each element's rough share of the states at the Fermi level within the atoms' spheres, in r²SCAN, %": {"Ir": 98, "Nb": 2}, "the relaxed cells, in PBEsol": {"density, g/cm³": 22.2, "the perfect crystal's density, g/cm³": 22.6, "swelling over the perfect crystal with as many sites, % by volume (unsure by 0.5 points or more)": 0.6, "the largest principal strain of any cell against the perfect crystal, at equal volumes, % (unsure by up to 2 points)": 0.1, "rms move of the atoms from their sites, Å": 0.02, "shortest and typical distance from an atom of the first element to the nearest of the second, Å": {"Nb–Nb": [2.87, 4.51], "Nb–Ir": [2.64, 2.69], "Ir–Ir": [2.65, 2.69]}}, "the first cell": {"vectors, Å": [[3.845, -9.605, 9.607], [3.841, -7.686, -11.528], [13.444, 5.761, 0.003]], "atoms, Å": [["Nb", 15.36, -0.01, -3.85], ["Nb", 11.53, -7.68, 7.68], ["Nb", 3.84, -1.98, -1.96], ["Nb", 11.53, 1.92, 1.94], ["Nb", 3.85, 0.11, 0.0], ["Nb", 3.84, -1.98, 1.96], ["Ir", 17.28, -3.84, -9.59], ["Ir", 17.29, -5.78, -7.68], ["Ir", 17.29, -7.68, -5.77], ["Ir", 15.37, -11.53, -3.84], ["Ir", 17.29, -9.61, -3.84], ["Ir", 19.2, -7.69, -3.84], ["Ir", 15.39, -13.42, -1.92], ["Ir", 17.3, -11.52, -1.92], ["Ir", 19.21, -9.61, -1.91], ["Ir", 11.54, -5.75, -9.6], ["Ir", 13.44, -3.84, -9.61], ["Ir", 15.37, -1.93, -9.6], ["Ir", 9.61, -9.61, -7.68], ["Ir", 11.54, -7.69, -7.67], ["Ir", 13.44, -5.77, -7.68], ["Ir", 15.37, -3.86, -7.69], ["Ir", 9.6, -11.53, -5.76], ["Ir", 11.55, -9.61, -5.74], ["Ir", 13.45, -7.68, -5.76], ["Ir", 15.37, -5.77, -5.76], ["Ir", 17.27, -3.85, -5.74], ["Ir", 9.61, -13.45, -3.84], ["Ir", 11.51, -11.51, -3.84], ["Ir", 13.45, -9.61, -3.84], ["Ir", 15.36, -7.69, -3.85], ["Ir", 17.28, -5.77, -3.84], ["Ir", 9.59, -15.35, -1.92], ["Ir", 11.53, -13.44, -1.92], ["Ir", 13.45, -11.53, -1.92], ["Ir", 15.36, -9.61, -1.92], ["Ir", 17.28, -7.69, -1.92], ["Ir", 15.35, -11.49, 0.02], ["Ir", 17.29, -9.61, 0.01], ["Ir", 19.2, -7.69, 0.01], ["Ir", 5.79, -7.67, -9.61], ["Ir", 7.67, -5.76, -9.58], ["Ir", 9.61, -3.84, -9.6], ["Ir", 5.75, -9.61, -7.67], ["Ir", 7.69, -7.69, -7.68], ["Ir", 9.61, -5.76, -7.68], ["Ir", 11.53, -3.84, -7.69], ["Ir", 13.45, -1.92, -7.68], ["Ir", 15.36, 0.0, -7.68], ["Ir", 5.78, -11.54, -5.74], ["Ir", 7.68, -9.61, -5.77], ["Ir", 9.6, -7.69, -5.76], ["Ir", 11.5, -5.77, -5.75], ["Ir", 13.44, -3.85, -5.77], ["Ir", 15.36, -1.91, -5.74], ["Ir", 7.68, -11.53, -3.85], ["Ir", 9.61, -9.61, -3.85], ["Ir", 11.53, -7.69, -3.84], ["Ir", 13.45, -5.77, -3.85], ["Ir", 15.36, -3.84, -3.84], ["Ir", 7.66, -13.42, -1.92], ["Ir", 9.6, -11.53, -1.92], ["Ir", 11.52, -9.6, -1.91], ["Ir", 13.44, -7.69, -1.92], ["Ir", 15.37, -5.76, -1.92], ["Ir", 17.29, -3.84, -1.92], ["Ir", 7.67, -15.35, 0.01], ["Ir", 9.6, -13.44, 0.0], ["Ir", 11.53, -11.53, 0.0], ["Ir", 13.44, -9.6, 0.0], ["Ir", 15.36, -7.68, 0.0], ["Ir", 17.29, -5.77, 0.0], ["Ir", 13.45, -11.53, 1.92], ["Ir", 15.34, -9.6, 1.91], ["Ir", 17.29, -7.69, 1.92], ["Ir", 3.82, -7.69, -7.67], ["Ir", 5.78, -5.76, -7.7], ["Ir", 7.69, -3.82, -7.67], ["Ir", 5.76, -7.69, -5.77], ["Ir", 7.68, -5.75, -5.74], ["Ir", 9.61, -3.85, -5.77], ["Ir", 11.52, -1.92, -5.76], ["Ir", 13.43, 0.0, -5.76], ["Ir", 5.78, -9.63, -3.84], ["Ir", 7.68, -7.69, -3.85], ["Ir", 9.61, -5.77, -3.84], ["Ir", 11.5, -3.87, -3.84], ["Ir", 13.44, -1.93, -3.85], ["Ir", 5.76, -11.53, -1.92], ["Ir", 7.69, -9.61, -1.92], ["Ir", 9.61, -7.69, -1.92], ["Ir", 11.53, -5.77, -1.92], ["Ir", 13.45, -3.85, -1.92], ["Ir", 15.36, -1.92, -1.92], ["Ir", 7.68, -11.52, 0.01], ["Ir", 9.61, -9.61, 0.0], ["Ir", 11.53, -7.69, 0.0], ["Ir", 13.45, -5.77, 0.0], ["Ir", 15.37, -3.87, 0.01], ["Ir", 7.69, -13.45, 1.93], ["Ir", 9.6, -11.53, 1.93], ["Ir", 11.52, -9.6, 1.92], ["Ir", 13.44, -7.68, 1.92], ["Ir", 15.37, -5.77, 1.92], ["Ir", 17.29, -3.84, 1.92], ["Ir", 13.46, -9.6, 3.84], ["Ir", 15.38, -7.69, 3.82], ["Ir", 17.27, -5.77, 3.82], ["Ir", 3.85, -5.78, -5.79], ["Ir", 5.76, -3.84, -5.76], ["Ir", 7.7, -1.94, -5.8], ["Ir", 3.85, -7.68, -3.84], ["Ir", 5.76, -5.76, -3.85], ["Ir", 7.68, -3.84, -3.84], ["Ir", 9.6, -1.93, -3.84], ["Ir", 11.52, -0.01, -3.84], ["Ir", 13.44, 1.92, -3.84], ["Ir", 5.77, -7.69, -1.92], ["Ir", 7.7, -5.79, -1.93], ["Ir", 9.6, -3.85, -1.92], ["Ir", 11.54, -1.97, -1.94], ["Ir", 13.41, -0.03, -1.92], ["Ir", 5.76, -9.6, -0.01], ["Ir", 7.69, -7.69, 0.0], ["Ir", 9.61, -5.76, 0.0], ["Ir", 11.52, -3.85, 0.0], ["Ir", 13.44, -1.93, 0.0], ["Ir", 15.36, -0.01, 0.0], ["Ir", 5.76, -11.5, 1.91], ["Ir", 7.69, -9.6, 1.92], ["Ir", 9.61, -7.68, 1.92], ["Ir", 11.53, -5.76, 1.92], ["Ir", 13.45, -3.85, 1.92], ["Ir", 15.38, -1.95, 1.92], ["Ir", 7.69, -11.52, 3.85], ["Ir", 9.61, -9.6, 3.84], ["Ir", 11.53, -7.68, 3.85], ["Ir", 13.45, -5.76, 3.85], ["Ir", 15.36, -3.85, 3.85], ["Ir", 13.46, -7.69, 5.76], ["Ir", 15.35, -5.74, 5.77], ["Ir", 17.28, -3.84, 5.74], ["Ir", 5.77, -13.45, 3.84], ["Ir", 3.85, -3.84, -3.86], ["Ir", 5.79, -1.9, -3.85], ["Ir", 7.7, 0.0, -3.87], ["Ir", 3.84, -5.78, -1.94], ["Ir", 5.78, -3.85, -1.92], ["Ir", 7.7, -1.92, -1.94], ["Ir", 9.6, -0.01, -1.92], ["Ir", 11.52, 1.92, -1.92], ["Ir", 13.43, 3.84, -1.94], ["Ir", 3.85, -7.68, -0.01], ["Ir", 5.78, -5.76, 0.02], ["Ir", 7.69, -3.86, 0.0], ["Ir", 9.59, -1.92, 0.0], ["Ir", 11.5, -0.01, 0.02], ["Ir", 13.43, 1.9, -0.01], ["Ir", 5.76, -7.69, 1.92], ["Ir", 7.71, -5.79, 1.92], ["Ir", 9.61, -3.84, 1.92], ["Ir", 11.52, -1.92, 1.92], ["Ir", 13.43, -0.03, 1.92], ["Ir", 5.77, -9.61, 3.85], ["Ir", 7.67, -7.67, 3.81], ["Ir", 9.61, -5.76, 3.84], ["Ir", 11.53, -3.82, 3.83], ["Ir", 13.44, -1.92, 3.84], ["Ir", 15.36, -0.01, 3.85], ["Ir", 5.75, -11.53, 5.76], ["Ir", 7.69, -9.61, 5.76], ["Ir", 9.6, -7.68, 5.76], ["Ir", 11.53, -5.76, 5.76], ["Ir", 13.45, -3.85, 5.77], ["Ir", 15.36, -1.92, 5.76], ["Ir", 13.45, -5.76, 7.69], ["Ir", 15.4, -3.8, 7.67], ["Ir", 1.92, -3.84, -1.92], ["Ir", 5.76, -0.01, -1.93], ["Ir", 3.83, -3.85, -0.01], ["Ir", 5.76, -1.92, 0.0], ["Ir", 7.67, 0.0, 0.01], ["Ir", 9.6, 1.92, 0.0], ["Ir", 11.54, 3.84, 0.0], ["Ir", 3.84, -5.78, 1.93], ["Ir", 5.77, -3.85, 1.92], ["Ir", 7.67, -1.96, 1.96], ["Ir", 9.59, -0.01, 1.92], ["Ir", 3.85, -7.68, 3.84], ["Ir", 5.76, -5.76, 3.85], ["Ir", 7.69, -3.85, 3.85], ["Ir", 9.6, -1.92, 3.85], ["Ir", 11.52, 0.0, 3.85], ["Ir", 5.78, -7.69, 5.77], ["Ir", 7.68, -5.74, 5.74], ["Ir", 9.61, -3.85, 5.77], ["Ir", 11.53, -1.95, 5.78], ["Ir", 5.77, -9.61, 7.69], ["Ir", 7.69, -7.68, 7.68], ["Ir", 9.6, -5.76, 7.68], ["Ir", 1.93, -1.9, 0.02], ["Ir", 5.79, 1.95, 0.02], ["Ir", 1.91, -3.85, 1.91], ["Ir", 5.77, 0.0, 1.92], ["Ir", 3.83, -3.85, 3.85], ["Ir", 3.85, -5.79, 5.79], ["Ir", 3.83, -7.66, 7.69], ["Ir", 0.01, 0.0, 0.0]]}, "run_times": ["relaxations with the learned potential PET-MAD, and not DFT, 4 runs (208 atoms): 16 to 32 s each on 4 vCPUs (AMD EPYC, Intel Xeon).", "PBEsol relaxation, in VASP, 4 runs (208 atoms): 1,807 to 2,979 s each on 32 vCPUs (AMD EPYC, Intel Xeon).", "r²SCAN single point with optical matrix elements, in VASP, 6 runs (208 atoms): 3,081 to 6,487 s each on 32 vCPUs (AMD EPYC, Intel Xeon).", "PBEsol single point with optical matrix elements, in VASP, 6 runs (208 atoms): 2,370 to 6,339 s each on 32 vCPUs (AMD EPYC).", "LDA single point with optical matrix elements, in VASP, 6 runs (208 atoms): 1,721 to 8,541 s each on 32 vCPUs (AMD EPYC, Intel Xeon)."]}